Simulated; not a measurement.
{"formula": "SrIr2As2", "space_group": "I4/mmm", "property": "electron–phonon coupling and superconductivity", "method": {"name": "An attempt at harmonic phonons and their coupling to the electrons by linear response in r²SCAN, without spin–orbit coupling", "program": "dft", "known_error": "In our tests, several metals that have been made had an imaginary phonon in PBEsol, and of the 48 that didn't, three had one in r²SCAN."}, "values": {"electron_phonon_coupling_lambda": null, "superconducting_temperature_K": null}, "structure": {"cell": {"a": 4.056, "c": 12.282}, "sites": [["Sr", "2a", 0, 0, 0], ["Ir", "4d", 0, 0.5, 0.25], ["As", "4e", 0, 0, 0.3634]], "relaxed_in": "r²SCAN", "starting_structure": "a calculated one from the Materials Cloud three-dimensional crystals database, as copied in the data set Massive Atomic Diversity"}, "ground_state": {"method": "r²SCAN", "program": "dft", "energy_above_hull_meV_per_atom": 29, "magnetic_order": "none"}, "notes_on_the_results": {"notes": ["No value is given. In r²SCAN it has an imaginary harmonic phonon, of 3.1i meV at q = (0.4, 0.4, 0) in the reciprocal axes of the cell that is given. The crystal may distort, or be held by its atoms' own motion, or the functional may be wrong. A mode this small can also come from too few k-points. In that phonon, Ir has 63% of the atoms' mean square displacement and As 37%. That displacement is 66% along c and 34% in the plane of a and b. Of the mean square motion between Ir and its nearest neighbours (As), 1% is along the bonds and the rest across them. There were 3 runs, in which the phonons' mesh, the k-points and the Fermi surface's mesh stood for supercells of the following widths. At 11, 34 and 92 Å, a calculated phonon was imaginary, at 1.5i meV. At 16, 32 and 97 Å, a calculated phonon was imaginary, at 1.3i meV. At 20, 41 and 122 Å, a calculated phonon was imaginary, at 3.1i meV. Spin–orbit coupling is left out, which may matter with Ir.", "The remaining notes are on the crystal's structure and ground state.", "The crystal lies 29 meV per atom above another structure of this formula, one built by analogy with a form of SrIr₂P₂, in space group P3_221."]}, "run_times": {"this_property": ["r²SCAN single point, 2 runs (5 atoms): 5 s (100 k-points) and 10 s (864 k-points) on 4 vCPUs (AMD EPYC).", "r²SCAN relaxation (5 atoms, 400 k-points, 4 steps): 11 s on 4 vCPUs (AMD EPYC).", "r²SCAN DFPT electron–phonon coupling with its ground state, Boltzmann resistivity and Eliashberg equations, completed despite an imaginary phonon, 2 runs (5 atoms): 13 min (256 k-points, 32-point q-mesh, 6,912-point fine k- and q-mesh) and 18 min (432 k-points, 16-point q-mesh, 8,192-point fine k- and q-mesh) on 60 vCPUs (AMD EPYC).", "r²SCAN DFPT electron–phonon coupling with its ground state, Boltzmann resistivity and Eliashberg equations, stopped early after an imaginary phonon (5 atoms, 600 k-points, 75-point q-mesh): 3.2 min on 60 vCPUs (Intel Xeon).", "Together these used 34 vCPU-hours."]}}